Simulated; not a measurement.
{"material": "amorphous SiO₂/largely crystalline HfO₂ with an oxide layer of 75% Ga and 25% Al", "family": "dipole layers between amorphous silica and largely crystalline hafnia", "design": {"dopant": "Al", "codopant": "Ga", "share": 75}, "added_cations_1e14_per_cm2": {"Al": 1.81, "Ga": 5.44}, "method": "Learned potentials made this structure. NEP89 quenched the two films, and PET-MAD relaxed them, and then, with every mass set to 25 u, melted the middle of the stack at 5000 K, held it at 3200 K for 4.5 ps, cooled it to 1400 K in 9 ps and then to 100 K, and relaxed it. r²SCAN at 500 eV (PAW, Γ point, dipole correction) then relaxed it for up to 12 steps, towards 0.12 eV/Å. Atoms tagged 0 stayed where the potentials put them, and those tagged 2 moved as one body. The undoped stacks' and crystalline oxides' values were calculated beforehand in the DFT code, with the same PAW files. A threshold shift is the vacuum step of a blank, which is the same stack with a layer of HfO₂, less this stack's.", "check_against_measurements": "This method missed its check: for six elements, differences between mean shifts were 0.32 V off, where 0.25 was allowed and predicting no change gives 0.44. That supports a large change's direction, and not its size. The other quantities are unchecked. Measured with Al alone, in other stacks: +40 mV for each 10¹⁴/cm² (Suarez-Segovia et al., IEEE Electron Device Letters), and +0.12 V for 0.56 nm of its oxide (Zheng et al., IEEE Transactions on Electron Devices, 2022). No measured shift was compared for Ga.", "limits": "There is no silicon channel, gate metal or fixed charge, and the layer was put at the interface by hand. The potentials have no explicit long-range electrostatics. PET-MAD's energies favour large dipoles more than r²SCAN's do, so it probably exaggerates differences between layers. The slab's free faces can set its gap. The melt's height is fixed by an assumed volume for each oxide, which the added thickness mostly repeats.", "note": "This is one small glass. Its step scatters from glass to glass by 0.6 to 1.2 V, depending on the layer, so only the mean of many is a prediction. A state's shares are as the DFT code divides it among the atoms, and another division would give other shares.", "zero_of_the_shifts": "The blank only adds HfO₂ to HfO₂, which should shift nothing, yet its vacuum step lies 0.26 ± 0.05 V from that of the stack with no layer, for an unknown cause. So the zero of these shifts is unsure by about that much, and those from the blank were mostly more negative than the measured ones.", "threshold_shift_of_all_cells_V": {"mean": 0.098, "standard_error": 0.073, "cells": 128, "mean_from_the_stack_with_no_layer": 0.363}, "r2SCAN": {"vacuum_step_hafnia_less_silica_eV": -2.125, "slab_gap_eV": 4.145, "highest_filled_state_shares": {"Si": 0.02, "O": 0.96, "Hf": 0.01, "Ga": 0.0, "Al": 0.0}, "lowest_empty_state_shares": {"Si": 0.01, "O": 0.54, "Hf": 0.29, "Ga": 0.16, "Al": 0.01}, "threshold_shift_V": 0.732, "largest_force_left_eV_per_angstrom": 0.095, "dopants": {"Al": {"effective_coordination_number": 3.42, "oxygen_bond_angstrom": 1.751, "share_of_its_oxygens_on_Si": 0.43, "share_of_its_oxygens_on_Hf": 0.57}, "Ga": {"effective_coordination_number": 3.97, "oxygen_bond_angstrom": 1.851, "share_of_its_oxygens_on_Si": 0.28, "share_of_its_oxygens_on_Hf": 0.67}}, "Si_O_Si_bridges": 43, "oxygens_on_one_Si": 10, "O_O_bonds": 0}, "structure_from_the_learned_potentials": {"cell_angstrom": [10.5, 10.5, 29.0], "elements": "Si O O O O O O O O O Si Si O Si O O O O O Si O O Si Si Si O O Si O O O O O Si Si Si Si O O O Si O Si O O Si O Si O O O O O O O Si Si O O Si O Si Si O O Si O O O O O Si Hf Hf O Hf Hf O O O Hf O Hf O O O O O O O O O O O Hf Hf O O O O O O O O O O O Hf O O O Hf O Hf Hf O Hf O O Hf O Hf Hf O O Hf O O Hf O O Hf Hf O Hf O O O Hf O Hf O O Hf O Ga O Ga O O Ga O Al O O Al Ga Ga O Ga O O O O", "tags": "01001000000011111010000110011010001111010101011010101011001001100001111011121212221222222221112211222112122112121211121212221112211121211112122111111111111111111111", "positions_angstrom": [[1.001, 0.464, 6.465], [0.686, 9.263, 10.259], [0.733, 9.462, 5.838], [10.414, 1.648, 6.124], [2.578, 9.586, 12.127], [9.079, 9.995, 8.802], [3.467, 5.588, 7.677], [7.79, 6.24, 5.477], [2.524, 7.428, 5.852], [0.857, 7.606, 7.79], [3.625, 1.691, 6.929], [9.263, 5.832, 6.06], [6.834, 3.423, 12.836], [3.619, 0.21, 11.662], [4.971, 2.701, 14.599], [9.161, 4.344, 11.843], [8.303, 6.814, 11.55], [1.061, 4.887, 8.026], [0.146, 10.303, 12.612], [0.24, 6.236, 8.42], [2.949, 3.075, 7.415], [9.174, 3.035, 8.156], [0.988, 7.881, 6.187], [8.999, 5.596, 10.774], [3.76, 2.908, 10.776], [4.939, 6.402, 5.529], [7.831, 2.153, 6.099], [10.448, 1.339, 12.132], [10.356, 6.143, 10.011], [4.55, 7.909, 7.609], [5.019, 2.192, 10.027], [6.599, 3.22, 8.156], [0.977, 0.293, 8.071], [2.572, 4.368, 8.29], [8.146, 3.061, 11.967], [0.039, 10.487, 9.383], [1.989, 6.622, 12.873], [7.465, 9.139, 10.655], [10.41, 6.859, 5.467], [5.989, 7.844, 12.441], [3.802, 6.824, 6.644], [7.787, 2.508, 10.478], [9.294, 2.764, 6.533], [8.008, 4.916, 9.676], [5.089, 1.95, 6.261], [7.493, 8.166, 11.945], [2.955, 3.971, 9.833], [7.906, 3.385, 9.134], [1.005, 2.29, 12.854], [3.947, 0.714, 8.162], [2.879, 1.579, 11.155], [9.305, 6.053, 7.684], [10.451, 1.233, 10.467], [6.349, 5.993, 7.639], [1.307, 5.18, 12.79], [5.331, 3.731, 13.385], [7.565, 9.588, 9.133], [6.233, 4.165, 5.702], [0.849, 7.72, 12.469], [6.339, 5.727, 6.032], [6.504, 0.295, 8.907], [5.022, 0.702, 9.352], [1.02, 9.185, 11.851], [2.498, 0.951, 6.017], [7.126, 8.416, 8.114], [6.422, 2.822, 6.57], [9.533, 4.225, 5.807], [8.302, 8.981, 13.055], [5.494, 7.088, 9.862], [4.299, 3.654, 12.114], [4.46, 10.08, 10.405], [5.906, 7.376, 8.344], [2.137, 8.447, 19.388], [8.678, 3.067, 19.311], [4.742, 2.744, 17.497], [8.847, 7.125, 23.104], [9.548, 6.552, 19.003], [1.844, 8.38, 21.52], [2.058, 9.875, 17.932], [1.847, 0.405, 21.714], [3.596, 9.792, 22.004], [5.346, 8.38, 21.522], [3.11, 2.599, 16.415], [0.099, 5.976, 23.528], [3.596, 3.169, 23.475], [8.846, 5.653, 21.718], [0.096, 8.415, 23.476], [5.345, 3.129, 21.518], [7.092, 3.168, 23.474], [7.096, 8.418, 23.479], [3.598, 0.729, 23.528], [3.75, 7.125, 19.599], [9.888, 4.673, 19.708], [5.229, 9.297, 17.603], [3.596, 4.54, 22.003], [0.096, 9.79, 22.006], [9.242, 3.138, 17.375], [9.426, 0.419, 15.135], [0.097, 3.167, 23.473], [7.095, 0.728, 23.533], [1.847, 3.13, 21.518], [6.788, 4.174, 19.51], [1.768, 4.275, 17.51], [3.597, 5.978, 23.531], [4.134, 4.486, 19.633], [8.845, 8.38, 21.522], [5.348, 0.404, 21.714], [1.528, 1.037, 19.072], [2.573, 7.373, 17.309], [5.345, 5.654, 21.715], [4.585, 8.013, 15.395], [7.096, 9.79, 22.008], [3.308, 1.759, 19.463], [1.848, 7.125, 23.102], [4.019, 6.021, 15.335], [10.128, 1.675, 19.617], [5.2, 2.466, 19.401], [8.845, 0.404, 21.719], [3.668, 9.627, 19.966], [5.347, 1.875, 23.102], [7.084, 9.577, 19.923], [8.846, 1.876, 23.103], [5.346, 7.125, 23.104], [7.095, 5.979, 23.528], [1.321, 1.747, 17.154], [2.794, 5.672, 18.482], [9.729, 6.027, 17.168], [0.097, 0.728, 23.529], [1.847, 1.877, 23.102], [2.796, 4.074, 15.073], [0.386, 9.795, 19.893], [5.435, 8.479, 19.384], [7.095, 4.541, 22.003], [7.235, 1.605, 19.328], [0.097, 4.541, 22.003], [0.071, 3.415, 15.261], [0.89, 8.944, 15.622], [0.992, 6.73, 19.281], [8.865, 10.379, 19.372], [1.849, 5.655, 21.712], [9.63, 9.16, 16.469], [3.592, 8.419, 23.474], [8.845, 3.13, 21.52], [2.737, 9.032, 16.18], [4.705, 0.484, 12.778], [10.035, 1.789, 16.272], [9.395, 0.359, 17.528], [7.988, 10.198, 14.277], [8.932, 1.801, 12.639], [6.342, 0.041, 15.047], [6.065, 8.941, 16.042], [9.196, 8.499, 18.383], [5.602, 5.392, 18.886], [7.868, 8.646, 15.746], [5.229, 5.218, 14.038], [4.768, 7.337, 11.363], [4.837, 0.896, 14.489], [1.274, 3.765, 13.871], [3.41, 0.615, 15.656], [0.032, 4.426, 16.827], [3.26, 6.784, 11.878], [4.549, 5.55, 17.315], [2.479, 6.881, 14.424], [6.545, 6.842, 19.006]]}, "structure_after_r2SCAN": {"cell_angstrom": [10.5, 10.5, 29.0], "elements": "Si O O O O O O O O O Si Si O Si O O O O O Si O O Si Si Si O O Si O O O O O Si Si Si Si O O O Si O Si O O Si O Si O O O O O O O Si Si O O Si O Si Si O O Si O O O O O Si Hf Hf O Hf Hf O O O Hf O Hf O O O O O O O O O O O Hf Hf O O O O O O O O O O O Hf O O O Hf O Hf Hf O Hf O O Hf O Hf Hf O O Hf O O Hf O O Hf Hf O Hf O O O Hf O Hf O O Hf O Ga O Ga O O Ga O Al O O Al Ga Ga O Ga O O O O", "tags": "01001000000011111010000110011010001111010101011010101011001001100001111011121212221222222221112211222112122112121211121212221112211121211112122111111111111111111111", "positions_angstrom": [[1.001, 0.464, 6.465], [0.711, 9.285, 10.276], [0.733, 9.462, 5.838], [10.414, 1.648, 6.124], [2.639, 9.594, 12.147], [9.079, 9.995, 8.802], [3.467, 5.588, 7.677], [7.79, 6.24, 5.477], [2.524, 7.428, 5.852], [0.857, 7.606, 7.79], [3.625, 1.691, 6.929], [9.263, 5.832, 6.06], [6.838, 3.302, 12.865], [3.676, 0.199, 11.642], [4.933, 2.619, 14.59], [9.143, 4.341, 11.863], [8.317, 6.809, 11.536], [1.061, 4.887, 8.026], [0.236, 10.365, 12.624], [0.24, 6.236, 8.42], [2.949, 3.075, 7.415], [9.174, 3.035, 8.156], [0.988, 7.881, 6.187], [9.007, 5.583, 10.775], [3.767, 2.901, 10.77], [4.939, 6.402, 5.529], [7.831, 2.153, 6.099], [10.503, 1.379, 12.094], [10.362, 6.134, 10.014], [4.55, 7.909, 7.609], [5.025, 2.188, 10.022], [6.599, 3.22, 8.156], [0.977, 0.293, 8.071], [2.572, 4.368, 8.29], [8.161, 3.033, 11.973], [0.042, 10.484, 9.378], [2.067, 6.677, 12.899], [7.461, 9.151, 10.657], [10.41, 6.859, 5.467], [6.04, 7.857, 12.458], [3.802, 6.824, 6.644], [7.796, 2.502, 10.479], [9.294, 2.764, 6.533], [8.01, 4.912, 9.68], [5.089, 1.95, 6.261], [7.538, 8.171, 11.935], [2.958, 3.966, 9.837], [7.906, 3.385, 9.134], [1.052, 2.379, 12.753], [3.947, 0.714, 8.162], [2.909, 1.56, 11.162], [9.305, 6.053, 7.684], [10.465, 1.248, 10.44], [6.349, 5.993, 7.639], [1.355, 5.251, 12.868], [5.344, 3.676, 13.386], [7.565, 9.588, 9.133], [6.233, 4.165, 5.702], [0.917, 7.763, 12.501], [6.339, 5.727, 6.032], [6.504, 0.295, 8.907], [5.027, 0.701, 9.34], [1.075, 9.219, 11.862], [2.498, 0.951, 6.017], [7.126, 8.416, 8.114], [6.422, 2.822, 6.57], [9.533, 4.225, 5.807], [8.414, 8.974, 13.005], [5.523, 7.084, 9.868], [4.302, 3.633, 12.127], [4.468, 10.059, 10.372], [5.906, 7.376, 8.344], [2.375, 8.391, 19.375], [8.911, 2.991, 19.302], [4.971, 2.691, 17.45], [9.092, 7.058, 23.092], [9.798, 6.49, 18.95], [2.089, 8.312, 21.508], [2.287, 9.786, 17.902], [2.092, 0.337, 21.703], [3.841, 9.724, 21.992], [5.591, 8.312, 21.51], [3.355, 2.562, 16.324], [0.345, 5.908, 23.516], [3.841, 3.101, 23.463], [9.092, 5.585, 21.706], [0.342, 8.348, 23.465], [5.59, 3.061, 21.506], [7.338, 3.1, 23.462], [7.341, 8.35, 23.467], [3.843, 0.661, 23.516], [3.982, 7.074, 19.56], [10.092, 4.626, 19.682], [5.481, 9.256, 17.611], [3.842, 4.473, 21.992], [0.342, 9.722, 21.994], [9.473, 3.067, 17.377], [9.555, 0.374, 15.147], [0.342, 3.099, 23.461], [7.341, 0.66, 23.521], [2.092, 3.062, 21.507], [7.001, 4.083, 19.448], [1.998, 4.203, 17.518], [3.842, 5.91, 23.519], [4.374, 4.424, 19.612], [9.091, 8.312, 21.51], [5.594, 0.336, 21.702], [1.755, 0.972, 18.993], [2.791, 7.266, 17.248], [5.59, 5.587, 21.703], [4.766, 7.985, 15.388], [7.341, 9.723, 21.996], [3.527, 1.705, 19.424], [2.093, 7.057, 23.09], [4.133, 6.005, 15.343], [10.379, 1.623, 19.602], [5.416, 2.398, 19.347], [9.091, 0.336, 21.707], [3.907, 9.568, 19.956], [5.592, 1.808, 23.09], [7.327, 9.493, 19.919], [9.091, 1.808, 23.092], [5.591, 7.058, 23.092], [7.34, 5.911, 23.516], [1.562, 1.691, 17.09], [3.014, 5.602, 18.486], [9.98, 5.954, 17.132], [0.342, 0.66, 23.517], [2.093, 1.809, 23.09], [2.908, 4.107, 15.066], [0.624, 9.724, 19.881], [5.68, 8.398, 19.365], [7.34, 4.474, 21.991], [7.488, 1.518, 19.298], [0.343, 4.473, 21.991], [0.255, 3.337, 15.255], [1.043, 8.905, 15.594], [1.231, 6.673, 19.267], [9.106, 10.311, 19.356], [2.094, 5.587, 21.7], [9.795, 9.106, 16.428], [3.838, 8.351, 23.462], [9.091, 3.062, 21.508], [2.896, 8.946, 16.121], [4.815, 0.476, 12.711], [10.247, 1.724, 16.253], [9.712, 0.288, 17.533], [8.147, 10.18, 14.241], [8.984, 1.791, 12.636], [6.494, 0.007, 14.997], [6.243, 8.904, 16.017], [9.413, 8.435, 18.353], [5.831, 5.304, 18.809], [8.03, 8.602, 15.712], [5.318, 5.154, 14.052], [4.823, 7.36, 11.371], [4.962, 0.786, 14.435], [1.387, 3.776, 13.845], [3.57, 0.508, 15.626], [0.267, 4.34, 16.819], [3.316, 6.8, 11.872], [4.759, 5.479, 17.283], [2.632, 6.954, 14.427], [6.763, 6.756, 18.966]]}, "run_times": ["melt and quench of 2 cells with the learned potential PET-MAD, 64 runs (164 atoms): 2,758 to 4,999 s each on 4 vCPUs (AMD EPYC, Intel Xeon).", "r²SCAN relaxation, 128 runs (164 atoms): 114 to 558 s each on 16 vCPUs (AMD EPYC, Intel Xeon).", "HSE06 single point, 4 runs (164 atoms): 427 to 525 s each on 16 vCPUs (AMD EPYC)."]}